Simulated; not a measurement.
{"formula": "KCuHfS3", "space_group": "Cmcm", "property": "electric field gradients and quadrupole couplings", "method": {"name": "r²SCAN", "program": "dft", "known_error": "In our tests on 74 crystals, 83 quadrupole couplings of various elements lay typically 10% from the measured ones, and within 25% four times in five, though small ones can be far off."}, "notes": ["The gradients are for atoms at rest. Vzz is the tensor's principal value of largest size. A coupling is the size of eQVzz/h, for the isotope's tabulated quadrupole moment Q (Stone, IAEA, INDC(NDS)-0833, 2021). A site's number counts its element's sites in the structure's order.", "Spin–orbit coupling is left out, which can move the gradients at and beside Hf. In our tests it moved some heavy elements' by next to nothing, and Bi's in Bi₂Se₃ by over half.", "The remaining notes are on the crystal's structure and ground state.", "r²SCAN puts Cu's and Ag's filled d levels too high, so such a compound's gap is typically 0.6 to 1.1 eV too narrow, and can close."], "caution": "Some of these results are doubtful; see the notes after them.", "structure": {"cell": {"a": 3.724, "b": 14.103, "c": 9.748}, "sites": [["K", "4c", 0, 0.2556, 0.25], ["Cu", "4c", 0, 0.5358, 0.25], ["Hf", "4a", 0, 0, 0], ["S", "4c", 0, 0.9378, 0.25], ["S", "8f", 0, 0.3794, 0.5517]], "relaxed_in": "r²SCAN", "starting_structure": "a calculated one from the Materials Project"}, "values": {"sites": {"K": {"Vzz_1e21_V_per_m2": 1.1, "asymmetry": 0.85, "isotope": "39K", "quadrupole_coupling_size_MHz": 1.6, "highest_NQR_line_MHz": 0.893}, "Cu": {"Vzz_1e21_V_per_m2": 0.58, "asymmetry": 0.43, "Vzz_axis": "along c", "isotope": "63Cu", "quadrupole_coupling_size_MHz": 3.08, "highest_NQR_line_MHz": 1.59}, "Hf": {"Vzz_1e21_V_per_m2": 7.19, "asymmetry": 0.14, "isotope": "177Hf", "quadrupole_coupling_size_MHz": 586, "highest_NQR_line_MHz": 125}, "S1": {"Vzz_1e21_V_per_m2": 1.17, "asymmetry": 0.97, "isotope": "33S", "quadrupole_coupling_size_MHz": 1.97, "highest_NQR_line_MHz": 1.13}, "S2": {"Vzz_1e21_V_per_m2": 2.86, "asymmetry": 0.57, "isotope": "33S", "quadrupole_coupling_size_MHz": 4.8, "highest_NQR_line_MHz": 2.53}}}, "ground_state": {"method": "r²SCAN", "program": "dft", "energy_above_hull_meV_per_atom": 0, "magnetic_order": "none"}, "notes_on_the_results": {"notes": ["By Löwdin's projections, Cu's d orbitals hold 9.73 electrons, and dxy + dx²−y² − (dxz + dyz)/2 − dz² is +0.05, with z along the axis of Vzz. These counts move charge from anions to cations, so they compare only between sites with like neighbours, and to about 0.03 electron. A positive imbalance makes Vzz more positive, but uneven p orbitals, which aren't counted, often outweigh it.", "Where the asymmetry is near 1, Vzz's sign and axis say little."]}, "run_times": {"this_property": ["r²SCAN single point with electric field gradients (12 atoms, 160 k-points): 17 s on 4 vCPUs (AMD EPYC).", "r²SCAN single point (12 atoms, 160 k-points): 30 s on 4 vCPUs (AMD EPYC).", "Together these used 3.1 vCPU-minutes."]}}